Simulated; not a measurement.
{"formula": "TlCl", "space_group": "Pm-3m", "property": "the thermal expansion, the Grüneisen parameter, and the volume and bulk modulus when warm", "method": {"name": "quasi-harmonic phonons, starting from the crystal as relaxed in r²SCAN+rVV10", "program": "The DFT code; the learned potential PET-OMAD; the learned potential PET-MAD; the learned potential PET-OMat", "settings": {"functional": "r2SCAN", "axes": false}, "run_in": "r²SCAN+rVV10", "in_general": "Phonons at a few wavevectors are calculated with the crystal pulled and pushed, after relaxing it in the chosen functional. Grüneisen's relation gives the expansion, at the volume of 0 K. Further anharmonicity and magnetic disorder are left out. For 50 simple crystals at 300 K, PBEsol and r²SCAN were typically 5–10% off measurement, and one time in ten a quarter off (Adachi, 2009; Corruccini and Gniewek, 1961; others). The DFT code gives the forces and stresses. Our own scripts take the compliance and the phonons by finite differences, and sum over the modes. Learned potentials, on structures that they relaxed, usually guide the choice of wavevectors and swelling.", "caveats": ["Here the full approximation takes each frequency as a straight line in the strain. In our test on seven cubic crystals, a fifth to a third of its rise over the first-order value came from that simplification."]}, "caution": "Some of these results are doubtful; see the notes after them.", "values": {"mean_linear_thermal_expansion_at_300_K_by_r²SCAN+rVV10_in_10⁻⁶/K": null, "mean_linear_thermal_expansion_from_300_to_1000_K_by_r²SCAN+rVV10_in_10⁻⁶/K": null, "mean_Grüneisen_parameter_at_300_K_by_r²SCAN+rVV10": null, "thermal_pressure_coefficient_at_300_K_by_r²SCAN+rVV10_in_MPa/K": null, "Reuss_bulk_modulus_at_300_K_by_r²SCAN+rVV10_in_GPa": null, "heat_capacity_at_constant_pressure_at_300_K_by_r²SCAN+rVV10_in_J/(K·mol_of_atoms)": null, "volume_at_300_K_with_vibrations_by_r²SCAN+rVV10_in_Å³_per_atom": null, "mean_linear_thermal_expansion_at_300_K_in_the_full_quasi-harmonic_approximation_by_r²SCAN+rVV10_in_10⁻⁶/K": null, "share_of_the_positive_part_of_the_expansion_at_300_K_that_modes_with_a_negative_Grüneisen_parameter_cancel_by_r²SCAN+rVV10_in_%": null}, "structure": {"cell": {"a": 3.794}, "sites": [["Tl", "1a", 0, 0, 0], ["Cl", "1b", 0.5, 0.5, 0.5]], "relaxed_in": "r²SCAN+rVV10", "starting_structure": "a measured one from the Crystallography Open Database"}, "notes_on_the_results": {"notes": ["Thermal expansion, quasi-harmonic to first order, in the DFT code with r²SCAN+rVV10. The expansion isn't settled, since some modes change so steeply with strain that the approximation fails by 300 K, as it does near a soft mode or in a very anharmonic crystal. The mode most at fault lies at 18 cm⁻¹, with 99% of its kinetic energy on Tl, and has a Grüneisen parameter of 7.7. Taken at face value it gives a mean linear coefficient of 46.3 × 10⁻⁶/K. The numbers that follow may be far off, and aren't counted as results. The phonons are frozen waves at 2 special wavevectors, in supercells of up to 8 atoms, with the crystal pulled and pushed by up to 0.8%. The wavevectors were chosen from the lattice alone, since none of the learned potentials could guide the choice.", "At 300 K the mean linear coefficient is 46.3 × 10⁻⁶/K. The mean coefficient is 42.6 at 100 K, 45.6 at 200 K and 46.5 at 400 K. By 500 K its mean length has changed by over 1.7%, beyond which this first-order theory isn't trusted. At face value, and if the crystal stays solid, it gives 46.6 at 500 K, 46.7 at 700 K, 46.8 at 1000 K, 46.8 at 1300 K and an average of 46.6 from 300 to 1000 K, which isn't counted as a result. The modes and the stiffness are kept as at 0 K, so a real crystal's coefficient usually rises further when hot.", "At 300 K the coefficient is the mean Grüneisen parameter, 2.90, times the heat capacity, 1.49 J/(K cm³), over three times the bulk modulus, 31.0 GPa by Reuss's bound, all at the volume that zero-point motion gives at 0 K. The first two multiply to the thermal pressure coefficient, by which the pressure rises at fixed volume: 4.31 MPa/K. The full quasi-harmonic approximation, which lets the crystal soften as it swells, gives 188 × 10⁻⁶/K, which differs by over 15%, and so isn't counted as a result. In our test on alkali halides it was, in PBEsol, 30 to 60% above measurement, and in r²SCAN 10 to 25%, while the first-order value was within 10% in both. Here the full approximation takes each frequency as a straight line in the strain. In our test on seven cubic crystals, a fifth to a third of its rise over the first-order value came from that simplification.", "The lower half of the modes, at 40 cm⁻¹ on average and with 98% of their kinetic energy on Tl, have a Grüneisen parameter of 3.01, and add 24.3 × 10⁻⁶/K to the mean coefficient. For the upper half (111 cm⁻¹, 98% on Cl) those are 2.78 and 22.0. Each parameter may be off by 0.4 or more. No mode at these wavevectors has a negative Grüneisen parameter.", "Zero-point motion changes the static crystal's volume by +0.66%, and warming to 300 K by a further +3.66%, which makes 28.48 Å³ per atom. That takes the bulk modulus from the static crystal's 31.9 GPa to 26.1. The heat capacity at 300 K is 24.6 J/(K·mol of atoms) at constant volume, and 27.6 at constant pressure.", "The calculated modes' frequencies follow, in cm⁻¹ at the volume of 0 K, with each one's Grüneisen parameter under an even pressure in brackets. At q = (1/4, 1/4, 0), which stands for 50.0% of the zone: 17 (8.14), 35 (0.54), 57 (2.19), 83 (3.70), 85 (3.78), 151 (1.54). At q = (1/2, 1/4, 1/4), which stands for 50.0% of the zone: 36 (3.13), 38 (2.84), 55 (1.18), 91 (3.34), 125 (2.34), 129 (1.93). Here q is in the reciprocal axes of the conventional cell.", "In DFT the crystal is stable at the wavevectors that were calculated, at the volume that it has at rest. But in the learned potentials PET-OMAD, PET-MAD and PET-OMat, which relax the structure in place of DFT, the crystal has modes that are very soft or change very steeply with strain in PET-OMAD, and has imaginary modes of 8i and 16i cm⁻¹ at rest or under a slight strain in PET-MAD and PET-OMat. None of the distortions that DFT tried, frozen in with nothing relaxed, lowers its energy noticeably. If it has a very soft mode after all, DFT's wavevectors miss what that adds. Left out are defects, melting and other changes of phase, and any anharmonicity beyond the modes' shift with strain."], "on_the_method": {"caveats": ["The full quasi-harmonic approximation, which lets the crystal soften as it swells and here, as a simplification, takes each frequency as a straight line in the strain, gives 188 × 10⁻⁶/K, which differs by over 15%, and so isn't counted as a result. In our test on alkali halides it was, in PBEsol, 30 to 60% above measurement, and in r²SCAN 10 to 25%, while the first-order value was within 10% in both."]}}, "run_times": {"this_calculation": ["The learned potential PET-OMAD, relaxation, and quasi-harmonic phonons in supercells (2-atom unit cell): 24 s on 4 vCPUs (AMD EPYC).", "The learned potential PET-MAD, relaxation, and quasi-harmonic phonons in supercells (2-atom unit cell): 32 s on 4 vCPUs (AMD EPYC).", "The learned potential PET-OMat, relaxation, and quasi-harmonic phonons in supercells (2-atom unit cell): 29 s on 4 vCPUs (AMD EPYC).", "The learned potential PET-MAD, search for soft phonons and shears in small supercells, with nothing relaxed (2-atom unit cell, 13 irreducible q-points): 22 s on 4 vCPUs (AMD EPYC).", "The learned potential PET-OMat, search for soft phonons and shears in small supercells, with nothing relaxed (2-atom unit cell, 13 irreducible q-points): 18 s on 4 vCPUs (AMD EPYC).", "r²SCAN+rVV10 single point, 18 runs: from 2 s (2 atoms, 686 k-points) to 72 s (8 atoms, 64 k-points) on 4 vCPUs (Intel Xeon), summing to 5.2 min.", "Together these used 29 vCPU-minutes."]}}